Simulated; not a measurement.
{"film": "amorphous In–Ga–Zn oxide (In:Ga:Zn = 10:1:1)", "defect": "an added O₂ molecule", "method": "Plane-wave PAW DFT in our DFT code, at the one k-point (¼, ¼, ¼) and at the film's own fixed lattice. r²SCAN found the structures, with the middle of a smooth cutoff at 330 eV in the searches and then at 540 eV. HSE06, DD-PBE0 and HISS are single points at those structures, at 510 eV. DD-PBE0 has 1/ε∞ = 0.25 of exact exchange, by the film's calculated ε∞, and HISS is a double range-separated hybrid. An even number of electrons was relaxed without spin, and then tested for a lower magnetic state in r²SCAN, but not in the hybrids. \"HSE06, relaxed\" is no single point, but has each structure converged again in HSE06. At each charge DFT relaxed starting structures about the site. Where a first round of those gave a form of the wanted sort, with an even number of electrons, a learned potential proposed more. The lowest form of that sort was taken, which needn't be the lowest in the cell. Where hops were searched, it then settled, step by step, into any lower minimum that it reaches with its charge kept, either over less than 0.2 eV or, if that minimum is no hop away, by a way no higher than its lowest hop. The film wasn't annealed about it. The two added O stay bonded: as a molecule at 0, a superoxide at −1 and a peroxide at −2. Unlike other even forms, the molecule was relaxed with spin, as a triplet, and has to keep at least 1.4 of its spin of 2 on its own atoms. Two separate added O may lie lower, and so may the charge −4, as two oxide ions. The first starts lay within about 3.5 Å of the chosen O, and were followed wherever they relaxed to. No dispersion correction was added, which would lower a molecule's energy in the film. Its turning and rattling are treated as harmonic vibrations, which is crude in a wide void. A formation energy has the Fermi level at the same method's conduction edge, counts O from ½O₂ at rest, and has Kumagai and Oba's correction for a charge's images. A level (q/q′) is the Fermi level at which those charges' lowest forms tie. Unless they say otherwise, levels are counted from the same method's conduction edge in the perfect cell, with its atoms at rest, so a positive one is in the band. The valence edge is that cell's highest filled level, and a level under it means that the holes would rather be in the band. Two charges' forms may lie at different places, and what is calculated from both then includes the energy of that move. A site that has no such form, as one that traps nothing, has no value. Two sites that lead to one form count once. Each quantity is over the sites that have it in all the methods shown, if there are at least four, and a method that lacks over a fifth of its sites isn't shown. Any groups are by the metals about the defect's anion, or for a level or a filling about the O that was taken out.", "film's_making": "The film is modelled by 7 cubic, periodic and stoichiometric cells of 177 atoms, with no surface and no hydrogen of their own. A learned potential cooled each from a melt, at 30 K/ps from 1,900 to 700 K, at no pressure. Most compositions were cooled more slowly, but those like this one then tend to crystallise. 1 more of this film's cells was dropped for beginning to crystallise. r²SCAN relaxed the cells to zero pressure, though a cube keeps a shear stress of about 1 GPa, and aged them: it put a vacancy (neutral, and +2) or a proton at each O, or a hydride beside each metal atom, relaxed, undid that and relaxed again, and kept any form that was over 0.04 eV lower with no O–O or metal–metal bond. A wider search can still find lower ones. A sputtered or ALD film isn't made so, and its structure may differ.", "known_errors": {"levels": "At 30 sites of ten such defects in three compositions, r²SCAN's search was repeated with up to twice the starts and other random shakes. Of their 55 forms, 51 kept their energy within 0.05 eV. The other four differed by 0.3 to 0.5 eV (20 to 35% of r²SCAN's mean gap), two each way, so a search can miss a lower form. In cells four times as large, relaxed again in r²SCAN at the lower cutoff and with no new search, 55 formation energies moved by 0.13 eV, and 39 levels by 0.12 (root mean squares; both about 9% of that gap). Those of charged added O, of two holes and of two trapped electrons moved by up to 0.5. At the same structures, 16 r²SCAN levels differed in VASP by 0.04 eV, and 47 formation energies by 0.08 (root mean squares; 3 and 6% of that gap). From each method's conduction edge, 27 two-electron levels of added O, and of N, F or Cl in an O's place, lay on average 0.60 eV higher in r²SCAN than in the RPA with G₀W₀'s edge, and 0.42 higher in HSE06 (20 and 14% of G₀W₀'s gap). DD-PBE0's and HISS's differed from the RPA's by 2 and 4% of it (root mean squares)."}, "lab_check": {"levels": "No energy or level of this defect in an amorphous film was compared with a measurement, so those and their trends with composition are unchecked. We found no sound measured energy of a peroxide of In, Ga or Zn. In crystals, the enthalpies of making Li₂O₂, SrO₂ and BaO₂ from their metals' oxides and O₂ were compared with measured ones, at 298 K and with r²SCAN's harmonic modes. HSE06's were too high by 0.29 eV for each added O (a root mean square; 49% of their size), which misses our bar of 0.2 eV, DD-PBE0's by 49%, HISS's by 41% and r²SCAN's by 27%. HSE06's changes between metals were off by 17% of the measured changes, within our bar of 50%. HSE06's gap of amorphous InGaZnO₄ is 21% under measured ones, and DD-PBE0's and HISS's are 8 to 9% over."}, "density_g/cm³": 6.57, "sites": "7 in 7 cells, each an O that was chosen beside its cell's widest void", "of_which_are_in_a_lower_form_of_their_cell,_to_which_the_defect_led,_and_needn't_be_typical": 1, "of_which_had_their_hops_searched,_and_so_could_settle_lower": 7, "mean_gap_eV": {"r²SCAN": 1.02, "HSE06": 2.03, "DD-PBE0": 2.72, "HISS": 2.94, "HSE06, relaxed": 2.1}, "sites_with_a_form_from_r²SCAN's_search,_by_charge": {"0": 7, "−1": 7, "−2": 7}, "sites_with_both_even_charges,_by_the_stablest_at_the_conduction_edge": {"r²SCAN": {"−1": 4, "−2": 3}, "HSE06": {"−2": 5, "−1": 2}, "DD-PBE0": {"−2": 7}, "HISS": {"−2": 7}, "HSE06, relaxed": {"−2": 6}}, "the level (0/−2) from the conduction edge, in eV": {"sites": 6, "mean": {"r²SCAN": -0.18, "HSE06": -0.36, "DD-PBE0": -0.66, "HISS": -0.87, "HSE06, relaxed": -0.4}, "standard_deviation": {"r²SCAN": 0.19, "HSE06": 0.18, "DD-PBE0": 0.18, "HISS": 0.22, "HSE06, relaxed": 0.17}, "least": {"r²SCAN": -0.38, "HSE06": -0.53, "DD-PBE0": -0.83, "HISS": -1.06, "HSE06, relaxed": -0.56}, "most": {"r²SCAN": 0.03, "HSE06": -0.13, "DD-PBE0": -0.43, "HISS": -0.56, "HSE06, relaxed": -0.17}}, "the level (0/−1) from the conduction edge, in eV": {"sites": 7, "mean": {"r²SCAN": -0.27, "HSE06": -0.44, "DD-PBE0": -0.75, "HISS": -0.96}, "standard_deviation": {"r²SCAN": 0.12, "HSE06": 0.18, "DD-PBE0": 0.18, "HISS": 0.22}, "least": {"r²SCAN": -0.49, "HSE06": -0.72, "DD-PBE0": -1.03, "HISS": -1.22}, "most": {"r²SCAN": -0.15, "HSE06": -0.19, "DD-PBE0": -0.48, "HISS": -0.7}}, "the level (−1/−2) from the conduction edge, in eV": {"sites": 6, "mean": {"r²SCAN": -0.15, "HSE06": -0.36, "DD-PBE0": -0.66, "HISS": -0.86, "HSE06, relaxed": -0.4}, "standard_deviation": {"r²SCAN": 0.33, "HSE06": 0.33, "DD-PBE0": 0.33, "HISS": 0.33, "HSE06, relaxed": 0.3}, "least": {"r²SCAN": -0.62, "HSE06": -0.87, "DD-PBE0": -1.18, "HISS": -1.42, "HSE06, relaxed": -0.9}, "most": {"r²SCAN": 0.24, "HSE06": 0.03, "DD-PBE0": -0.27, "HISS": -0.48, "HSE06, relaxed": -0.07}}, "the correlation energy U, which is the second electron's level less the first's, in eV": {"sites": 7, "mean": {"r²SCAN": 0.17, "HSE06": 0.14, "DD-PBE0": 0.14, "HISS": 0.16}, "standard_deviation": {"r²SCAN": 0.36, "HSE06": 0.42, "DD-PBE0": 0.43, "HISS": 0.42}, "least": {"r²SCAN": -0.47, "HSE06": -0.69, "DD-PBE0": -0.7, "HISS": -0.72}, "most": {"r²SCAN": 0.53, "HSE06": 0.58, "DD-PBE0": 0.59, "HISS": 0.62}}, "the formation energy at charge 0, in eV": {"sites": 6, "mean": {"r²SCAN": 0.77, "HSE06": 1.25, "DD-PBE0": 1.23, "HISS": 1.17, "HSE06, relaxed": 1.22}, "standard_deviation": {"r²SCAN": 0.38, "HSE06": 0.43, "DD-PBE0": 0.43, "HISS": 0.45, "HSE06, relaxed": 0.42}, "least": {"r²SCAN": 0.16, "HSE06": 0.62, "DD-PBE0": 0.61, "HISS": 0.55, "HSE06, relaxed": 0.59}, "most": {"r²SCAN": 1.15, "HSE06": 1.71, "DD-PBE0": 1.69, "HISS": 1.69, "HSE06, relaxed": 1.69}}, "the formation energy at charge −1, in eV": {"sites": 6, "mean": {"r²SCAN": 0.61, "HSE06": 0.92, "DD-PBE0": 0.6, "HISS": 0.3, "HSE06, relaxed": 0.86}, "standard_deviation": {"r²SCAN": 0.21, "HSE06": 0.21, "DD-PBE0": 0.21, "HISS": 0.22, "HSE06, relaxed": 0.18}, "least": {"r²SCAN": 0.37, "HSE06": 0.68, "DD-PBE0": 0.36, "HISS": 0.06, "HSE06, relaxed": 0.63}, "most": {"r²SCAN": 0.84, "HSE06": 1.17, "DD-PBE0": 0.85, "HISS": 0.59, "HSE06, relaxed": 1.07}}, "the formation energy at charge −2, in eV": {"sites": 7, "mean": {"r²SCAN": 0.42, "HSE06": 0.53, "DD-PBE0": -0.09, "HISS": -0.56, "HSE06, relaxed": 0.43}, "standard_deviation": {"r²SCAN": 0.36, "HSE06": 0.32, "DD-PBE0": 0.32, "HISS": 0.31, "HSE06, relaxed": 0.31}, "least": {"r²SCAN": -0.16, "HSE06": -0.01, "DD-PBE0": -0.64, "HISS": -1.14, "HSE06, relaxed": -0.1}, "most": {"r²SCAN": 0.93, "HSE06": 0.95, "DD-PBE0": 0.32, "HISS": -0.22, "HSE06, relaxed": 0.84}}}